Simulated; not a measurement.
{"formula": "Rb2MoO4", "space_group": "C2/m", "property": "Bader charges", "method": {"name": "r²SCAN, with Bader's analysis of the density", "program": "our DFT code", "known_error": "In our tests on over 100 crystals, our DFT code's and VASP's mean charges of an element differed by 0.01 e in the median, and by about 0.3 e at most, in perchlorates, where our DFT code's match a calculation with all the electrons."}, "notes": ["A Bader charge is not an oxidation state: in a salt it's usually smaller, and in an alloy it also counts how the atoms share the space.", "Our own script averages the atoms' charges, and gives any maximum of the density on a bond between two like atoms of a non-metal or metalloid to those atoms.", "The remaining notes are on the crystal's structure and ground state.", "In a wide-gap oxide of Ti, V, Nb, Ta, Mo or W, the gap in r²SCAN is typically 0 to 15% below the measured edge of absorption, by our tests."], "values": {"mean_charges_e": {"Rb": 0.88, "Mo": 2.65, "O": -1.1}, "mean_basin_volumes_Å3": {"Rb": 26.1, "Mo": 11.6, "O": 19.3}}, "structure": {"cell": {"a": 12.849, "b": 6.233, "c": 7.853, "beta": 115.66}, "sites": [["Rb", "4i", 0.012, 0, 0.2381], ["Rb", "4i", 0.3441, 0, 0.2547], ["Mo", "4i", 0.3258, 0, 0.7783], ["O", "4i", 0.1754, 0, 0.6282], ["O", "4i", 0.4093, 0, 0.6483], ["O", "8j", 0.1421, 0.2682, 0.078]], "relaxed_in": "r²SCAN", "starting_structure": "a measured one from the Crystallography Open Database"}, "ground_state": {"method": "r²SCAN", "program": "our DFT code", "energy_above_hull_meV_per_atom": 0, "magnetic_order": "none"}, "run_times": {"this_property": ["Our DFT code, r²SCAN single point with Bader charges (14 atoms, 144 k-points): 27 s on 4 vCPUs (AMD EPYC)."]}}